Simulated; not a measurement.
{"formula": "Pa2PoO7", "space_group": "R-3m", "property": "band gap", "method": {"name": "HSE06, without phonons or spin–orbit coupling, but for the values that name the coupling", "program": "dft", "known_error": "In our three tests on gaps that end in an empty f level, HSE06 without spin–orbit coupling lay 0 to 1.1 eV above the measured optical gap."}, "notes": ["HSE06's band edges were sought on its k-mesh, at points where the ground state's bands lie at or near their edges, and where its own levels pointed to a narrower gap. So a place that symmetry doesn't fix is usually taken from those bands, and is only rough.", "The change that spin–orbit coupling makes to the gap is from HSE06 made self-consistent with it.", "Coordinates of k are in the reciprocal axes of the conventional cell.", "The remaining notes are on the crystal's structure and ground state.", "Nearly all the compounds of Po from which the hull is built are copies of like elements' compounds, so a missing competing phase is likelier than usual.", "Few compounds of Pa have been made, so a missing competing phase is likelier than usual."], "values": {"band_gap_eV": 4.52, "gap_type": "indirect", "valence_top_at": "near k = (0.16, 0.16, 0)", "conduction_bottom_at": "zone-boundary point k = (0, 0, 1.5)", "least_direct_gap_eV": 4.63, "least_direct_gap_at": "near k = (0.16, 0.16, 0)", "band_gap_with_spin_orbit_eV": 3.08, "least_direct_gap_with_spin_orbit_eV": 3.52}, "structure": {"cell": {"a": 3.861, "c": 31.448}, "sites": [["Pa", "6c", 0, 0, 0.4336], ["Po", "3a", 0, 0, 0], ["O", "3b", 0, 0, 0.5], ["O", "6c", 0, 0, 0.0737], ["O", "6c", 0, 0, 0.2207], ["O", "6c", 0, 0, 0.358]], "relaxed_in": "r²SCAN", "starting_structure": "a guess, made by putting other elements into another crystal's structure, with its cell estimated from like compounds, by learned potentials and a fit to DFT's volumes"}, "ground_state": {"method": "r²SCAN", "program": "dft", "energy_above_hull_meV_per_atom": 25, "band_gap_eV": 3.31, "band_gap_with_spin_orbit_eV": 2.3, "magnetic_order": "none"}, "run_times": {"this_property": ["HSE06 single point with band energies, 2 runs (10 atoms, 49 k-points): 53 s (bands at 7 k-points) and 83 s (bands at 3 k-points) on 16 vCPUs (Intel Xeon).", "HSE06+SOC single point with band energies (10 atoms, 49 k-points, bands at 3 k-points): 3.2 min on 16 vCPUs (Intel Xeon).", "Together these used 88 vCPU-minutes."]}}